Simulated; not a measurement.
{"formula": "GeTe2", "space_group": "I-42d", "property": "surface energy and band edges", "of": {"face": "(1 0 1)", "termination": "half a plane of Te, with Te at 1.27 Å and Ge at 2.00 Å beneath it as cut"}, "method": {"name": "r²SCAN+rVV10 on a slab", "program": "dft", "known_error": "In our r²SCAN tests on ten faces, ionisation energies were 0.8 eV too low on average and up to 1.7 (MgO and ZnO), and seven faces' affinities 0.4 eV off on average and up to 1.2; the surface energy is untested."}, "notes": ["The cut leaves half of one plane on each side, and a face that ends in a whole plane can have very different values.", "The cut breaks 2.6 Ge–Te (2.60 Å) bonds per nm², for the two new faces together.", "The slab is bare and stoichiometric. A learned potential (PET-OMat) chose its cut and starting positions, from which r²SCAN+rVV10 relaxed it, with its middle held. A reconstruction may have been missed.", "The remaining notes are on the crystal's structure and ground state.", "With spin–orbit coupling a gap in r²SCAN+rVV10 is usually too narrow, so it needn't be nearer the real one than the gap without."], "caution": "The crystal's structure or ground state is in some doubt; see the notes after the results.", "values": {"surface_energy_J_per_m2": 0.41, "ionisation_energy_eV": 4.9, "electron_affinity_eV": 4.5, "gap_at_face_eV": 0.4, "tensile_surface_stress_averaged_over_directions_N_per_m": 0.7, "outer_atoms_move_out_from_slab_middle_A": {"Te": -0.25}}, "structure": {"cell": {"a": 6.147, "c": 10.747}, "sites": [["Ge", "4a", 0, 0, 0], ["Te", "8d", 0.2611, 0.25, 0.125]], "relaxed_in": "r²SCAN+rVV10", "starting_structure": "a calculated one from the Alexandria database", "slab": {"atoms": 48, "thickness_A": 21.3, "surface_cell": {"a": 6.15, "b": 12.38, "gamma": 90.0}}}, "ground_state": {"method": "r²SCAN+rVV10", "program": "dft", "energy_above_hull_meV_per_atom": 25, "magnetic_order": "none"}, "notes_on_the_results": {"notes": ["Relaxing forms new Te–Te bonds of 2.78 Å.", "A calculation of the band edges in HSE06 failed.", "The values leave out spin–orbit coupling, which takes the crystal's gap from 0.40 to 0.23 eV, and can move both band edges.", "Another cut of this face gives 0.33 J/m², as the mean of its two sides.", "The remaining notes are on the crystal's structure and ground state.", "In r²SCAN+rVV10, a gap as narrow as this crystal's is often half the real one, or less."]}, "run_times": {"this_property": ["The learned potential PET-OMat, first guess at the structure, which DFT may not use (6 atoms): 10 s on 4 vCPUs (AMD EPYC).", "The learned potential PET-OMat, screening and relaxations of candidate slabs, 3 runs (at most 128 atoms): from 54 s (1 face) to 5.8 min (13 faces) on 16 vCPUs, summing to 8.2 min.", "r²SCAN+rVV10 single point, 24 runs: from 16 s (30 atoms, 6 k-points, cell with vacuum) to 3.1 min (48 atoms, 40 k-points, cell with vacuum) on 16 vCPUs (AMD EPYC), summing to 22 min.", "r²SCAN+rVV10 single point, 7 runs: from 21 s (12 atoms, 112 k-points) to 2.7 min (30 atoms, 15 k-points, cell with vacuum) on 4 vCPUs, summing to 6.6 min.", "r²SCAN+rVV10 single point (36 atoms, 15 k-points, cell with vacuum): 4 s on one H100 GPU.", "r²SCAN+rVV10 relaxation in a fixed cell, 11 runs (cell with vacuum): from 45 s (18 atoms, 16 k-points, 8 steps) to 1.9 min (48 atoms, 8 k-points, 8 steps) on 16 vCPUs (AMD EPYC), summing to 15 min.", "r²SCAN+rVV10 relaxation in a fixed cell (30 atoms, 12 k-points, cell with vacuum, 7 steps): 2.2 min on 4 vCPUs (AMD EPYC).", "r²SCAN+rVV10 single point with band energies, 6 runs (cell with vacuum): from 50 s (24 atoms, 25 k-points, bands at 20 k-points) to 2.5 min (48 atoms, 16 k-points, bands at 20 k-points) on 16 vCPUs (AMD EPYC), summing to 11 min.", "r²SCAN+rVV10 single point with band energies, 2 runs (6 atoms, bands at 1 k-point): 13 s (75 k-points) and 16 s (5×5×5 k-mesh) on 4 vCPUs (AMD EPYC).", "HSE06 single point with band energies (6 atoms, 75 k-points, bands at 3 k-points): 19 s on 16 vCPUs (AMD EPYC).", "HSE06 single point, 5 runs (cell with vacuum): from 12 min (18 atoms, 9 k-points) to 46 min (30 atoms, 6 k-points) on 16 vCPUs (AMD EPYC), summing to 2.6 h.", "HSE06 single point, unfinished (36 atoms, 6 k-points, cell with vacuum): 5.0 h on 16 vCPUs (AMD EPYC).", "Together these used 137 vCPU-hours and 4 s of an H100.", "These runs were for 6 cuts of its faces together."]}}